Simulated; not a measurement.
{"formula": "Ca2SnBr6", "space_group": "P-31m", "property": "relaxed structure and formation energy", "method": {"name": "r²SCAN+rVV10", "program": "dft", "known_error": "On layered crystals in our tests, it missed measured formation enthalpies by 0.08 eV per atom and volumes by 1.9% on average. Its competing phases and elements may have used any of our builds. Put on one zero, their energies agreed within 0.13 meV per atom in nine of ten, but about one magnetic run in fifty ended in another state."}, "notes": ["A learned potential took the relaxation's first steps, and DFT finished it. No distortion of lower symmetry was looked for, except any that an order of spins or orbitals brings, so the crystal may be unstable against one.", "The values with spin–orbit coupling rest on a further run, with no atom moved. All the others leave it out.", "The hull is built from a list of measured and predicted phases of these elements, in the same method. Most of those were relaxed by a learned potential and then loosely by DFT, which in a few left the potential's cell as it was.", "The formation energy is relative to fcc Ca, grey Sn and solid Br₂.", "Our list of phases has no other structure of this formula, so none was compared.", "The gap of a halide in r²SCAN+rVV10 is typically 25 to 35% too narrow, by our tests."], "values": {"formation_energy_eV_per_atom": -1.795, "energy_above_hull_meV_per_atom": 14, "cohesive_energy_eV_per_atom": 3.66, "band_gap_eV": 3.38, "gap_is_direct": true, "least_direct_gap_eV": 3.38, "density_g_per_cm3": 3.82, "volume_Å3_per_atom": 32.75, "magnetic_order": "none", "formation_energy_with_spin_orbit_eV_per_atom": -1.789, "band_gap_with_spin_orbit_eV": 3.3, "least_direct_gap_with_spin_orbit_eV": 3.3, "dimensions_of_bonding": 2, "is_polar": false, "nearest_neighbours_Å": {"Ca–Br": 2.9, "Sn–Br": 2.98}, "neighbours": {"Ca": "6 Br at 2.90 Å [CaBr₆ octahedron, angles 85 to 93°]", "Sn": "6 Br at 2.98 Å [SnBr₆ octahedron, angles 86 to 94°]", "Br": "2 Ca at 2.90 Å and 1 Sn at 2.98 Å"}, "lowest_mixture_of_other_formulas": [{"formula": "CaBr2", "space_group": "R-3m", "share_of_atoms": 0.667, "formation_energy_eV_per_atom": -2.298, "structure_is_from": "Alexandria"}, {"formula": "SnBr2", "space_group": "Pnma", "share_of_atoms": 0.333, "formation_energy_eV_per_atom": -0.832, "structure_is_from": "the Materials Project"}], "energy_above_that_mixture_meV_per_atom": 14}, "structure": {"cell": {"a": 7.381, "c": 6.247}, "sites": [["Ca", "2c", "1/3", "2/3", 0], ["Sn", "1a", 0, 0, 0], ["Br", "6k", 0.3425, 0, 0.2531]], "relaxed_in": "r²SCAN+rVV10", "before_relaxation": {"source": "a calculated one from the Alexandria database", "space_group": "P-31m", "cell": {"a": 7.505, "c": 6.91}, "sites": [["Ca", "2c", "1/3", "2/3", 0], ["Sn", "1a", 0, 0, 0], ["Br", "6k", 0.3427, 0, 0.2288]]}}, "notes_on_the_results": {"notes": ["Through its 6 Br, Ca shares edges with 3 Ca and 3 Sn. Through its 6 Br, Sn shares edges with 6 Ca.", "The strongest bonds, judged by their lengths, form layers, and the shortest contact between those is Br–Br at 3.86 Å.", "The CaBr₂ in the mixture lies 7 meV per atom below a measured form, which is in space group Pnnm (COD 4031227).", "No moments survive from a start with parallel spins.", "The band gap is direct, at A."]}, "run_times": {"relaxation_and_ground_state": ["The learned potential PET-MAD, first guess at the structure, which DFT may not use (9 atoms): 12 s on 4 vCPUs (AMD EPYC).", "r²SCAN+rVV10 single point, 2 runs (9 atoms): 5 s (24 k-points) and 14 s (36 k-points, spin-polarised) on 4 vCPUs.", "r²SCAN+rVV10 relaxation, 2 runs (9 atoms, 36 k-points): 10 s (2 steps) and 29 s (7 steps) on 4 vCPUs (Intel Xeon).", "r²SCAN+rVV10 relaxation (9 atoms, 150 k-points, 2 steps): 8 s on 16 vCPUs (AMD EPYC).", "r²SCAN+rVV10 single point with band energies, 2 runs (9 atoms, 36 k-points): 6 s (bands at 11 k-points) and 10 s (bands at 48 k-points) on 4 vCPUs (AMD EPYC).", "r²SCAN+rVV10+SOC single point with band energies (9 atoms, 24 k-points, bands at 9 k-points): 5 s on 16 vCPUs (AMD EPYC).", "Together these used 9.2 vCPU-minutes."]}}